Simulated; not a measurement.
{"step": "MoO2I2* → MoO2I* + I*", "covered_by": "C*, 10 in the cell, or 8.9 a nm²", "face": "Mo(110)", "about": "Part of a network of reactions for the thermal atomic layer deposition of Mo on itself. The slab was cut from the crystal at rev-vdW-DF2's lattice (a = 3.149 Å), and is 6.7 Å thick, with its lowest 50% of atoms held. In rev-vdW-DF2's tests of this slab with Cl, CO and an adatom, a finer k-mesh than the energies' moved an energy of adsorption by up to 0.03 eV (1.5%), a wider cell (where the site was the same) by 0.02 eV (0.8%), and more held layers by 0.02 eV (0.9%), where the percentages are of those energies' mean size. ", "method": "Plane-wave PAW DFT in our DFT code. rev-vdW-DF2 made the structures and vibrations, from starts that learned potentials proposed, and r²SCAN+rVV10, optB88-vdW and RPBE are single points on those structures. optB88-vdW is close kin to rev-vdW-DF2, so their agreement shows little. RPBE has no dispersion, so it binds large fragments too weakly, to the slab and to each other. A star marks what is adsorbed. Energies are electronic, with no zero-point energy unless they say so. PET-MAD ran with D3 dispersion. The slab is Mo64, with its lowest 32 atoms held, in a cell of 1.12 nm² by 25 Å, with a dipole correction. Its k-mesh is 2×2 shifted for structures and 3×3 for energies, which are extrapolated from a Gaussian smearing of 0.2 eV. Each energy had a search for lower electronic states. rev-vdW-DF2's also tested for a magnet, and the other methods have spin only where it found one. In a bond or a structure the slab's atoms are marked (s) and the layer's (l), and z is from the slab's highest atom under the layer alone. Atoms count as bonded within 1.22 times the sum of their covalent radii plus 0.1 Å, and hollows of different stacking aren't told apart. Wavenumbers are with the slab held still, so by the reduced mass the stretch of a bond to one of its atoms is too low, by up to about half where that atom is much the lighter. The layer is held still too, so the stretch of a heavy atom's bond to one of its light atoms can be several times too low. The layer's copies are spectators, and whatever the equation names is added to them. Every structure has that same count, which stay whole on the slab but are arranged anew, and its energy is taken against the layer alone, as its own search arranged it, which needn't be the lowest way. What is added can squeeze the spectators into the rest of a small cell, which can cost more than on a wide face at this coverage. Only a metal atom that is added, bare or in a complex, may bond to spectators, and not if one of its ligands is their like. Any other bond to one counts as another species, and so as another step. Whether such a layer would form, or last at a process's temperature, isn't tested here. Each reactant and product is at its lowest found, in a cell of its own with the whole layer. But MoO2I2* was sought by landing the free molecule, so a lower form may lie behind a barrier. A path may pass through such a form, and the values still count from the given one.", "the_layer_alone_in_rev-vdW-DF2": {"copies_by_their_bonds": {"C to 3 Mo": 3, "C to 5 Mo": 3, "C to 6 Mo": 2, "C to 4 Mo": 2}, "copies_under_a_slab_atom": 4, "it_rebuilds_the_face": "It moves atoms of the slab by up to about 1.5 Å."}, "search": "The learned potential PET-MAD began 18 scans and 40 guesses with the bonds half made, tried tops in 80 further arrangements of the spectators, and refined the lowest. DFT tried 1 of its lowest paths, and a lower one may exist. Moves between sites, of the spectators too, are taken to be faster than the step.", "known_errors": ["Against 15 barriers of small molecules on Ru, Rh, Ir and NiAl, derived from measurements (three are those of functionals that match molecular beams, one of them RPBE), the mean absolute error was 0.41 eV (46% of the mean size) in rev-vdW-DF2, 0.50 (55%) in r²SCAN+rVV10, 0.35 (39%) in optB88-vdW and 0.16 (18%) in RPBE. On average rev-vdW-DF2 put the 7 from the gas 0.56 eV (77%) too low, the 5 splittings on the surface 0.29 eV (31%) too low and the 3 recombinations 0.28 eV (22%) too high. In rev-vdW-DF2, 29 differences between them of over 0.2 eV (0.87 on average) were 58% off, and 86% had the right sign. So rev-vdW-DF2 missed our pass mark (0.2 eV and 25%, with differences under 50% off and 85% right in sign). RPBE met it. Trends between faces are barely tested. No measured case had a halogen, a precursor or a large ligand, or was on Mo or a silicide.", "In all 26 whole reactions that were checked against tabulated enthalpies (of metal halides, carbonyls and RuO₄), all four methods put the way from the gaseous precursor to the film too far uphill, by a mean 1.6 to 1.9 eV a molecule (47% to 57% of the mean size). Their spread doesn't show this error, and how it's shared among the steps is unknown.", "That check is of clean faces. Among spectators only two values were checked, water's binding among O on Ru and CO's barrier to burning among O on Rh (with 0.44 of a layer, against the measured 0.5), and the mean absolute error was 0.18 eV (20% of the mean size) in rev-vdW-DF2, 0.33 (37%) in r²SCAN+rVV10, 0.18 (21%) in optB88-vdW and 0.27 (30%) in RPBE. These are too few for a pass.", "A lower arrangement may exist. A fragment that is no step's reactant has seldom had such a start.", "Of 161 random states and tops on covered faces, a search twice as long from another seed found one lower by over 0.1 eV for 29 (18%), by 1.12 eV at most, and only a higher one for 25. It found one for 1 of the 2 that had none.", "In 14 random cases with no spin in the narrower cells, VASP's r²SCAN+rVV10 gave the saddles' heights over their two ends within 0.008 eV of this program's on average (1.0% of their mean size), and 0.04 eV at worst."], "outcome": "The top is a saddle that was converged on DFT's forces, with a negative curvature along its mode. DFT relaxations from its two sides gave the structures before and after it. Those could stop at 0.05 eV/Å, so either may be a shelf and no true minimum.", "top_above_the_reactants_eV": {"covered": {"rev-vdW-DF2": 0.25, "r²SCAN+rVV10": 0.27, "optB88-vdW": 0.14, "RPBE": 0.06, "range": "0.21 eV, 117% of their mean size (0.13 eV without RPBE)"}}, "top_above_the_free_molecule_eV": {"covered": {"rev-vdW-DF2": -6.6, "r²SCAN+rVV10": -6.87, "optB88-vdW": -6.59, "RPBE": -4.42, "range": "2.45 eV, 40% of their mean size (0.28 eV without RPBE)", "signs": "agree"}, "clean": {"rev-vdW-DF2": -5.93, "r²SCAN+rVV10": -6.62, "optB88-vdW": -5.85, "RPBE": -3.69}}, "top_above_the_products_eV": {"covered": {"rev-vdW-DF2": 0.55, "r²SCAN+rVV10": 0.4, "optB88-vdW": 0.35, "RPBE": 0.28, "range": "0.27 eV, 68% of their mean size (0.20 eV without RPBE)"}}, "reaction_energy_eV": {"covered": {"rev-vdW-DF2": -0.31, "r²SCAN+rVV10": -0.13, "optB88-vdW": -0.22, "RPBE": -0.22, "range": "0.18 eV, 82% of their mean size (0.18 eV without RPBE)", "signs": "agree"}}, "rise_of_the_top_from_the_clean_face_eV": {"r²SCAN+rVV10": -0.25, "optB88-vdW": -0.74, "RPBE": -0.74, "signs": "agree"}, "rates": {"about": "By transition-state theory, at kT/h over the highest in free energy of the top and the two sides, with no tunnelling, diffusion or count of equivalent paths. Where two fragments meet, a constant is per site, and is to be multiplied by both coverages. The adsorbate's atoms vibrate harmonically on a rigid slab, with imaginary modes and those under 50 cm⁻¹ raised to that, which understates the entropy of what is loosely bound. They leave out the layer's own vibrations and the entropy of its arrangements.", "°C": [200, 300, 400], "forward": {"rev-vdW-DF2_zero_point_change_to_the_top_eV": 0.0, "rev-vdW-DF2_prefactor_over_the_top_at_300_°C_per_s": "2.3e+12", "log10_rate_constant_per_s": {"rev-vdW-DF2": [9.8, 10.2, 10.5], "r²SCAN+rVV10": [9.5, 10.0, 10.3], "optB88-vdW": [10.9, 11.2, 11.3], "RPBE": [11.8, 11.9, 12.0], "range": [2.3, 1.9, 1.7], "range_without_RPBE": [1.4, 1.2, 1.0]}}, "backward": {"rev-vdW-DF2_zero_point_change_to_the_top_eV": -0.01, "rev-vdW-DF2_prefactor_over_the_top_at_300_°C_per_s": "3.6e+12", "log10_rate_constant_per_s": {"rev-vdW-DF2": [6.8, 7.8, 8.5], "r²SCAN+rVV10": [8.3, 9.1, 9.6], "optB88-vdW": [8.9, 9.5, 10.0], "RPBE": [9.7, 10.2, 10.6], "range": [2.9, 2.4, 2.1], "range_without_RPBE": [2.1, 1.7, 1.5]}}, "from_the_gas": {"about": "Of an ideal gas that is trapped at every collision, and then either leaves or takes this step, on 15 sites a nm². It assumes a free way to where the path begins, which may be a ready hole in the layer, so the real chance may be orders of magnitude lower.", "collisions_per_site_and_s_at_10_Pa": [4100.0, 3800.0, 3500.0], "log10_chance_per_collision_if_the_way_in_is_free": {"rev-vdW-DF2": [0.0, 0.0, 0.0], "r²SCAN+rVV10": [0.0, 0.0, 0.0], "optB88-vdW": [0.0, 0.0, 0.0], "RPBE": [0.0, 0.0, 0.0], "range": [0.0, 0.0, 0.0], "range_without_RPBE": [0.0, 0.0, 0.0]}}}, "in_rev-vdW-DF2": {"apart": {"MoO2I2*": "Mo to 4 Mo; I to 1 Mo; I to 3 Mo; O to 3 Mo; O to 1 Mo", "MoO2I*": "Mo to 4 Mo; I to 1 Mo; O to 3 Mo; O to 1 Mo", "I*": "I to 3 Mo"}, "along_the_path": {"before": {"eV_against_the_top_on_the_structures_mesh": -0.22, "parting_Mo1–I3_Å": 3.07, "bonded": "Mo to 4 Mo; I to 1 Mo; I to 3 Mo; O to 3 Mo; O to 1 Mo"}, "top": {"eV_against_the_top_on_the_structures_mesh": 0.0, "parting_Mo1–I3_Å": 3.68, "bonded": "Mo to 4 Mo; I to 1 Mo (×2); O to 3 Mo; O to 1 Mo"}, "after": {"eV_against_the_top_on_the_structures_mesh": -0.55, "parting_Mo1–I3_Å": 5.39, "bonded": "Mo to 4 Mo; I to 1 Mo; I to 3 Mo; O to 3 Mo; O to 1 Mo"}}, "at_the_top": {"bonds_to_the_slab_Å": {"Mo1–Mo(s)": [2.45, 2.75, 2.93, 3.14], "I2–Mo(s)": [2.78], "I3–Mo(s)": [2.67], "O4–Mo(s)": [2.13, 2.16, 2.17], "O5–Mo(s)": [1.9]}, "own_bonds_Å": {"Mo1–I2": 2.85, "Mo1–O4": 1.97, "Mo1–O5": 1.91}, "bader_charge_e": -1.87, "bader_charges_e": {"Mo1": 1.02, "I2": -0.41, "I3": -0.38, "O4": -1.16, "O5": -0.95}, "work_function_eV": {"the_layer_alone": 5.08, "with_it": 4.78}, "wavenumbers_cm-1": "30i 38 41 76 108 114 131 154 181 212 325 391 450 569 619", "to_the_nearest_spectators_Å": ["Mo1–C(l) 3.67", "O4–C(l) 3.71", "I3–C(l) 3.74"], "structure_Å": "Mo1 0.00 0.00 0.88; I2 0.81 -2.04 2.69; I3 3.30 1.19 1.99; O4 0.42 1.85 0.36; O5 -1.76 -0.29 1.56; Mo(s) 0.06 -1.08 -1.32; Mo(s) -0.98 1.71 -1.29; Mo(s) 1.76 1.44 -1.28; Mo(s) -2.51 -0.36 -0.19; Mo(s) 1.07 -3.47 0.32; Mo(s) 4.71 1.68 -0.22; Mo(s) 0.10 3.88 -0.19; C(l) 1.63 -2.44 -1.33; C(l) 1.24 5.05 -1.33; C(l) 6.45 0.63 0.05"}}, "doubts": ["The barrier to getting through the layer from the gas has no estimate here, and may be what limits this step.", "Some of these results are doubtful; see the notes after them."], "notes_on_the_results": {"doubts": ["MoO2I2*, with the layer, moves an atom of the slab by about 1.74 Å, so it doesn't simply lie on the face as that was cut.", "On PET-MAD 18 of 56 starts of MoO2I2* broke up, so it may split where it reaches the slab, as most of those starts put it in a ready hole in the layer. Its state is only the lowest that stayed whole.", "MoO2I*, with the layer, moves an atom of the slab by about 1.74 Å, so it doesn't simply lie on the face as that was cut.", "I*, with the layer, moves an atom of the slab by about 1.45 Å, so it doesn't simply lie on the face as that was cut.", "The top, with the layer, moves an atom of the slab by about 1.74 Å, so it doesn't simply lie on the face as that was cut."]}, "run_times": ["a search for a fragment's layers with the learned potential PET-MAD (82 atoms): 2,179 s on 16 vCPUs (AMD EPYC).", "anneals by molecular dynamics, and relaxations with a learned potential, and not DFT (74 atoms): 106 s on one shared H100.", "relaxations with a learned potential, and not DFT (74 atoms): 1 s on one shared H100.", "rev-vdW-DF2 relaxation of a slab in our DFT code, 5 runs (74 atoms): 49 to 209 s each on 16 vCPUs (AMD EPYC, Intel Xeon).", "rev-vdW-DF2 single point on a slab in our DFT code, with a search for lower electronic states, 4 runs (74 to 79 atoms): 59 to 466 s each on 16 vCPUs (AMD EPYC, Intel Xeon).", "a search for a fragment's poses with the learned potential PET-MAD (69 atoms): 658 s on 16 vCPUs (AMD EPYC).", "a search for a step's saddles with the learned potential PET-MAD, 2 runs (69 to 79 atoms): 594 to 1,946 s each on 16 vCPUs (AMD EPYC, Intel Xeon).", "a search for a fragment's poses among spectators with the learned potential PET-MAD (79 atoms): 1,065 s on 16 vCPUs (AMD EPYC).", "rev-vdW-DF2 search for a saddle and its ends in our DFT code, with the learned potential PET-MAD choosing the steps (79 atoms): 562 s on 16 vCPUs (AMD EPYC).", "r²SCAN+rVV10 single point on a slab in our DFT code, with a search for lower electronic states, 2 runs (74 to 79 atoms): 190 to 194 s each on 16 vCPUs (AMD EPYC).", "optB88-vdW single point on a slab in our DFT code, with a search for lower electronic states, 2 runs (74 to 79 atoms): 71 to 90 s each on 16 vCPUs (AMD EPYC, Intel Xeon).", "RPBE single point on a slab in our DFT code, with a search for lower electronic states, 2 runs (74 to 79 atoms): 76 to 277 s each on 16 vCPUs (AMD EPYC, Intel Xeon).", "rev-vdW-DF2 force constants of an adsorbate by finite differences in our DFT code (79 atoms): 392 s on 16 vCPUs (AMD EPYC)."]}